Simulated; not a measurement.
{"formula": "Sr2MgH6", "space_group": "P-3m1", "property": "point defect", "of": {"defect": "H vacancy"}, "method": {"name": "DD-RSH-CAM supercell at one k-point, with the atoms held where r²SCAN left them after a search in PBEsol, and corrected for its size", "program": "VASP 6.6.1, with our DFT code for the band gap and the permittivities, and pydefect 0.10.1 for the correction", "known_error": "Seven anion vacancies' levels were 0.2 eV from measured ones on average."}, "notes": ["Charges from +1 to −1 were calculated, in a supercell of 54 atoms whose images lie 9.5 Å apart. There, at one mean-value k-point, away from Γ, VASP relaxed five defect structures with PBEsol, and then, with r²SCAN, the best at each charge that the defect held. A relaxation stops, often at its first step in the second functional, once it is predicted to gain under 4 meV more in the first or 8 meV in the second, and that gain is counted. One that runs out of steps may have up to 50 meV left. The size correction (after Kumagai and Oba) uses a static permittivity of 11.9 to 17.2 by axis.", "The remaining notes are on the crystal's structure and ground state.", "The gap in r²SCAN is typically 20 to 30% too narrow, by our tests."], "structure": {"cell": {"a": 5.471, "c": 4.187}, "sites": [["Sr", "2d", "1/3", "2/3", 0.2636], ["Mg", "1a", 0, 0, 0], ["H", "6i", 0.1767, 0.8233, 0.7652]], "relaxed_in": "r²SCAN", "starting_structure": "a calculated one from the Materials Project"}, "values": {"host_band_gap_eV": 4.56, "stable_charges": [1, 0, -1], "transition_levels": [{"charges": "+1/0", "above_valence_band_eV": 3.08, "below_conduction_band_eV": 1.48}, {"charges": "0/-1", "above_valence_band_eV": 3.64, "below_conduction_band_eV": 0.92}]}, "ground_state": {"method": "r²SCAN", "program": "our DFT code", "energy_above_hull_meV_per_atom": 5, "magnetic_order": "none"}, "notes_on_the_results": {"notes": ["VASP then ran DD-RSH-CAM on three of the defect's structures and on the perfect cell, with the atoms held. Those are the states that were stable in r²SCAN or might become so, and the hybrid hasn't tested any other charge. The valence-band top is the perfect cell's highest level, moved by r²SCAN's step from its k-point to the true top, and the gap of 4.6 eV is DD-RSH-CAM's by our DFT code. DD-RSH-CAM's share of exact exchange falls from 100% at short range to 23% at long range, which is the inverse of the crystal's electronic permittivity, and is half way between at 0.4 Å.", "As the Fermi level rises through the gap, the defect's charge goes from +1 to 0, then −1. (+1/0) lies 3.08 eV above the valence-band top and 1.48 eV below the conduction-band bottom. (0/−1) lies 3.64 eV above the valence-band top and 0.92 eV below the conduction-band bottom.", "Counting from the valence-band top, the study from r²SCAN's energies, in HSE06's gap of 3.7 eV, has (+1/0) at 2.56 eV; (0/−1) at 3.21 eV. That puts (+1/0) 1.16 eV and (0/−1) 0.51 eV below HSE06's conduction-band bottom.", "At a charge of +1, its nearest Mg (at first 1.94 Å away) moves about 0.15 Å outwards. At a charge of 0, with one unpaired electron and 68% of the atoms' spin on one Mg and four Sr, its nearest Mg (at first 1.94 Å away) moves by under 0.05 Å on average. At a charge of −1, its nearest Mg (at first 1.94 Å away) moves about 0.15 Å inwards."]}, "run_times": {"this_property": ["Our DFT code, r²SCAN DFPT permittivity and Born charges with their ground state (9 atoms, 150 k-points, further k-points of its own for the field's response): 8 s on 16 vCPUs (AMD EPYC).", "Our DFT code, RPA@r²SCAN dielectric matrix at one q-point with its ground state (9 atoms, 9 k-points, 974 empty bands, 150 eV screening cutoff): 10 s on 16 vCPUs (Intel Xeon).", "Our DFT code, DD-RSH-CAM single point (9 atoms, 60 k-points): 10 s on 16 vCPUs (Intel Xeon).", "Our DFT code, DD-RSH-CAM's screened stand-in single point with band energies (9 atoms, 60 k-points, bands at 2 k-points): 12 s on 16 vCPUs (Intel Xeon).", "Our DFT code, r²SCAN single point (9 atoms, 150 k-points): 7 s on 4 vCPUs (Intel Xeon).", "Our DFT code, HSE06 single point with band energies (9 atoms, 60 k-points, bands at 2 k-points): 7 s on 16 vCPUs (Intel Xeon).", "Our DFT code, r²SCAN single point with band energies (9 atoms, 189 k-points, bands at 4 k-points): 6 s on 4 vCPUs (Intel Xeon).", "Our DFT code, r²SCAN DFPT Γ-point phonons, permittivity and Born charges with their ground state (9 atoms, 150 k-points, further k-points of its own for the field's response): 10 s on 16 vCPUs (AMD EPYC).", "pydefect, finite-size charge corrections, 6 runs: 2 to 3 s each on 4 vCPUs, summing to 15 s.", "Its runs, timed or not, include those on the perfect crystal, and the semilocal search for the defect's structures."]}}